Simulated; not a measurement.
{"formula": "Cu2CdSiTe4", "space_group": "I-42m", "property": "vacancy", "of": {"defect": "Cd vacancy", "charge": 0}, "method": {"name": "r²SCAN+rVV10 supercell, relaxed in a fixed cell", "program": "dft", "known_error": "In 25 pure metals the vacancy's energy was 0.3 eV from the measured one on average and up to 1.1 eV off, and five vacancies other than O's in compounds with a gap were 0.2 to 1.1 eV too low; no alloy or metallic compound was checked, and of magnetic compounds only two oxides, whose O vacancies were 0.3 and 0.9 eV too high."}, "notes": ["It is in a supercell of 64 atoms that repeats every 12.2 Å.", "In the compound the chemical potential of Cd is at most its element's, and wherever it is lower, the vacancy costs less by as much.", "This functional tends to spread holes that may really be localised, with a distortion and a deep level, and no starting structure was made to localise a single one.", "Only the neutral defect was calculated, though in a crystal with a gap a charged one may cost less.", "The values leave out spin–orbit coupling.", "The remaining notes are on the crystal's structure and ground state.", "r²SCAN+rVV10 puts Cu's and Ag's filled d levels too high, so such a compound's gap is typically 0.6 to 1.1 eV too narrow, and can close.", "With spin–orbit coupling a gap in r²SCAN+rVV10 is usually too narrow, so it needn't be nearer the real one than the gap without."], "caution": "Some of these results are doubtful; see the notes after them.", "structure": {"cell": {"a": 6.116, "c": 11.785}, "sites": [["Cu", "4d", 0, 0.5, 0.25], ["Cd", "2a", 0, 0, 0], ["Si", "2b", 0, 0, 0.5], ["Te", "8i", 0.2299, 0.2299, 0.3652]], "relaxed_in": "r²SCAN+rVV10", "starting_structure": "a calculated one from the Materials Project"}, "values": {"formation_energy_with_its_atom_put_in_its_element_eV": 1.27, "the_same_with_no_atom_moved_eV": 1.75, "element_as": "hcp Cd (space group P6_3/mmc)", "change_of_net_moment_muB": 0.0}, "ground_state": {"method": "r²SCAN+rVV10", "program": "dft", "energy_above_hull_meV_per_atom": 8, "magnetic_order": "none"}, "notes_on_the_results": {"notes": ["Relaxing moves the nearest atoms: 4 Te by 0.26 Å inwards.", "The crystal's gap in r²SCAN+rVV10 is 0.75 eV, and the vacancy leaves 2.0 holes in the valence band or near it. Electrons or holes crowd the band of so small a cell, and an estimate of that, 0.21 eV, has been taken off the energy. Even so, the vacancy's energy can lie 0.5 eV from a lone one's.", "A learned potential (PET-OMat) gave DFT its first guess, and found no other low minimum by pushing the atoms around this vacancy. Two further starting structures for DFT had a new bond between two of the vacancy's anions. Those gave no clearly lower form."]}, "run_times": {"this_property": ["The learned potential PET-OMat, relaxations of a supercell with a vacancy (63 atoms, 1 defect position): 35 s on 16 vCPUs (AMD EPYC).", "r²SCAN+rVV10 relaxation in a fixed cell, 4 runs (9 k-points): from 60 s (64 atoms, 5 steps) to 1.9 min (63 atoms, 7 steps) on 16 vCPUs (AMD EPYC), summing to 5.8 min.", "r²SCAN+rVV10 single point, 8 runs (63 atoms): from 33 s (9 k-points) to 1.8 min (9 k-points, spin-polarised) on 16 vCPUs (AMD EPYC), summing to 11 min.", "r²SCAN+rVV10 single point (8 atoms, 72 k-points): 16 s on 4 vCPUs (Intel Xeon Platinum 8259CL).", "Together these used 4.6 vCPU-hours.", "Its runs, timed or not, include those on the perfect crystal, but not any shared ones behind its element's energy."]}}